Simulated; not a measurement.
{"formula": "Sr4Ru4O11", "space_group": "Pm", "property": "magnetic moments under pressure", "method": {"name": "r²SCAN, from cells of slightly less and more volume with the shape and atoms relaxed, at 0 K", "program": "dft", "known_error": "In our tests of r²SCAN on three strongly magnetic metals, the net moment's fall with pressure was within 12% of the measured one in two of them, but three times too small in YFe₂, and in 29 crystals whose d ln m/d ln V was 1 or more, another meta-GGA found no magnetic order in half, and typically differed by a factor of two in the rest."}, "notes": ["The remaining notes are on the crystal's structure and ground state.", "Without a U, r²SCAN can turn an insulating oxide or halide with moments into a metal.", "r²SCAN can give a metal moments that are too large, or that the real one lacks, and can choose the wrong order."], "caution": "Some of these results are doubtful; see the notes after them.", "values": {"log_moment_slope_with_log_volume": 0.05, "hydrostatic_bulk_modulus_GPa": 155}, "structure": {"cell": {"a": 5.55, "b": 7.868, "c": 5.564, "beta": 90.17}, "sites": [["Sr", "1a", 0, 0, 0], ["Sr", "1a", 0.5003, 0, 0.4877], ["Sr", "1b", 0.0438, 0.5, 0.9835], ["Sr", "1b", 0.5416, 0.5, 0.4821], ["Ru", "2c", 0.0206, 0.2531, 0.4913], ["Ru", "2c", 0.5211, 0.2559, 0.9883], ["O", "1a", 0.0295, 0, 0.5505], ["O", "1a", 0.5175, 0, 0.9432], ["O", "1b", 0.0088, 0.5, 0.4276], ["O", "2c", 0.2438, 0.2343, 0.2113], ["O", "2c", 0.3006, 0.2892, 0.7154], ["O", "2c", 0.7401, 0.2287, 0.2684], ["O", "2c", 0.7939, 0.2843, 0.7699]], "relaxed_in": "r²SCAN", "starting_structure": "a calculated one from the Open Quantum Materials Database"}, "ground_state": {"method": "r²SCAN", "program": "dft", "energy_above_hull_meV_per_atom": 103, "magnetic_order": "ferromagnetic"}, "notes_on_the_results": {"notes": ["With 2% less and more volume (steps of 0.02 in ln V), and the shape and atoms relaxed, in the same magnetic order, the pressure changes by +3.24 and −2.97 GPa, which is a bulk modulus of 155 GPa. Each 1% of volume changes a by 0.29%, b by 0.51% and c by 0.20%, and the angles too.", "The integral of the spin density's size, which is 0.44 μB per atom, changes by −0.14% when squeezed and by +0.07% when stretched, so d ln m/d ln V is 0.05. The net moment changes by +0.005 and −0.004 μB per formula unit.", "Its elastic constants didn't settle whether the structure is mechanically stable, and these results are for it with its symmetry kept.", "The remaining notes are on the crystal's structure and ground state.", "Another structure of this formula, one built by analogy with a form of Sr₄Fe₄O₁₁, in space group Cmmm, lies 14 meV per atom below the crystal.", "The ground state leaves out spin–orbit coupling, which is strong on Ru, and can change or remove the moments, and with them the order and any gap."]}, "run_times": {"this_property": ["r²SCAN relaxation in a fixed cell, 7 runs (19 atoms, 400 k-points, spin-polarised): from 1.8 min (3 steps) to 2.7 min (4 steps) on 16 vCPUs (AMD EPYC), summing to 16 min."]}}